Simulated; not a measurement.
{"material": "amorphous As₃₈Te₆₂", "family": "selector and phase-change alloys", "design": {"base": "Te", "second": "As", "second_percent": 38, "third": null, "third_percent": 0, "fourth": null, "fourth_percent": 0}, "nominal_atomic_percent": {"As": 38.0, "Te": 62.0}, "method": "One cell of this glass, which learned potentials quenched from the melt and DFT then relaxed. One cell's values scatter about the glass's. The melts were cooled under a load, which was chosen to bring six trial glasses near their measured densities. So fast a quench leaves more disorder than a real glass has, and the composition may really crystallise or unmix. VASP then calculated the cells in r²SCAN+rVV10 at one k-point, without spin. A cell counts as relaxed if no force is over 0.15 eV/Å. A learned potential proposes how the ions follow a strain or a field, and directions in which it slides are pinned. That can leave one cell's modulus a fifth too high. The moduli are Voigt's averages, an upper bound. Neighbours are counted within 0.4 Å of the sum of their covalent radii but not across four-membered rings, and their means are over the atoms. The mean bond length averages each kind of bond's median. The formation energy is from the elements' crystals and molecules, whose runs had their own cutoff and k-meshes, with no correction. The electrons' responses are plain r²SCAN's. The spectrum is of independent electrons on a finer mesh, with the empty bands raised by HSE06's shift. Tauc's line is fitted where α is 100,000 to 400,000 per cm. The index is at 1550 nm, from that spectrum alone. The index leaves out the defects' absorption, below the Tauc gap or under 0.25 eV in r²SCAN. A nearly gapless cell's index can be a fifth from the others'.", "check_against_measurements": {"summary": "Against measurements on chalcogenide films and glasses, this method's mean error, and its root-mean-square error in a change, were: density 3% low and 4% (32 cases, and 1 with no value); Young's modulus 14% low and 20% (32 cases); index 7% high and 11% (18 cases); dielectric constant κ 4% high and 24% (8 cases, and 2 with no value); Tauc gap 22% low and 29% (27 cases). Over amorphous materials of all sorts, they were 1% high and 2% for 50 bond lengths, and 1% high and 13% for 53 coordination numbers. Between like materials the Tauc gap did no better than predicting no change. There were too few cases to judge dielectric constant κ. No formation energy or thermal conductivity was compared.", "properties": {"density": {"bar": "met", "least_change_taken_as_resolved": "10%"}, "Young's modulus": {"bar": "missed, with an error in a change of 20%, against a bar of 13% and 44% for predicting no change", "least_change_taken_as_resolved": "22%"}, "refractive index": {"bar": "missed, with an error in a change of 11%, against a bar of 3.5% and 22% for predicting no change", "least_change_taken_as_resolved": "13%"}, "mean bond length": {"bar": "missed, with an error in a change of 2.7% among films, against a bar of 2% and 22% for predicting no change", "least_change_taken_as_resolved": "4%"}, "mean coordination number": {"bar": "missed, with an error in a change of 13% (15% among films), against a bar of 10% and 69% for predicting no change", "least_change_taken_as_resolved": "17%"}}, "failed": {"Tauc gap, between like materials": "an error in a change of 29%, against a bar of 9% and 24% for predicting no change"}}, "doubts": ["Its gap in r²SCAN is under 0.25 eV on the spectrum's finer mesh, and defect levels often inflate such a cell's ε∞, which here is 20.8."], "atoms_in_the_cell": {"As": 38, "Te": 62}, "density_g_per_cm3": 5.498, "youngs_modulus_gpa": 23.793, "mean_coordination": 2.46, "mean_bond_length_angstrom": 2.677, "formation_energy_ev_per_atom": 0.126, "refractive_index": 4.984, "tauc_gap_ev": 0.507, "bulk_modulus_gpa": 17.4, "shear_modulus_gpa": 9.352, "electronic_dielectric_constant": 20.782, "hse06_gap_between_levels_at_gamma_ev": 0.746, "failures": [], "structure_from_the_learned_potential": {"cubic_cell_side_angstrom": 14.656, "positions_angstrom": {"As": [[10.264, 5.437, 12.331], [12.838, 0.035, 1.811], [10.511, 8.385, 14.01], [2.785, 10.229, 7.137], [12.618, 3.029, 10.042], [4.131, 3.623, 7.376], [12.54, 5.686, 0.782], [7.051, 1.213, 0.548], [0.137, 8.127, 9.233], [2.959, 8.156, 4.143], [7.58, 7.166, 13.917], [8.174, 1.31, 12.989], [8.244, 4.789, 13.616], [2.862, 2.33, 5.673], [6.201, 9.561, 5.839], [6.669, 4.578, 11.676], [6.159, 4.069, 5.934], [10.584, 0.939, 13.496], [13.484, 4.007, 2.334], [7.631, 12.806, 0.536], [7.435, 11.724, 6.116], [5.215, 13.127, 0.988], [0.97, 1.28, 6.934], [11.735, 4.048, 13.77], [13.16, 3.62, 6.405], [6.202, 7.05, 11.814], [7.854, 12.143, 3.695], [10.507, 0.502, 6.828], [13.082, 10.941, 1.937], [14.624, 14.386, 5.2], [6.808, 10.143, 2.713], [10.043, 10.294, 0.883], [7.528, 2.508, 7.291], [7.634, 10.354, 0.378], [0.814, 7.506, 3.039], [2.351, 7.863, 6.529], [1.105, 5.027, 2.617], [4.771, 1.611, 14.332]], "Te": [[4.132, 5.797, 4.098], [6.635, 6.736, 3.126], [4.686, 14.108, 6.989], [12.371, 9.019, 9.891], [13.338, 13.332, 14.2], [4.695, 4.079, 13.348], [10.522, 1.262, 1.424], [1.299, 7.264, 11.595], [2.0, 2.092, 2.233], [13.562, 10.669, 12.063], [7.232, 3.541, 1.867], [5.397, 7.045, 0.636], [13.197, 8.645, 13.877], [9.491, 9.714, 11.983], [9.939, 3.399, 10.728], [6.652, 6.111, 8.099], [0.798, 11.0, 3.205], [9.61, 9.288, 3.333], [5.377, 2.6, 3.723], [12.378, 8.82, 3.381], [7.556, 13.385, 12.612], [1.914, 12.073, 0.261], [4.477, 14.647, 12.259], [14.584, 11.108, 5.908], [1.46, 4.596, 5.476], [4.02, 11.968, 5.059], [3.254, 6.129, 10.106], [1.751, 8.131, 0.683], [1.764, 0.629, 12.16], [8.283, 7.675, 10.29], [10.725, 12.941, 13.245], [5.233, 12.002, 9.798], [7.998, 7.567, 6.199], [11.81, 12.742, 3.307], [12.386, 5.494, 4.681], [11.125, 7.402, 7.731], [13.718, 4.292, 12.094], [13.642, 13.9, 8.693], [14.408, 8.327, 6.289], [4.351, 10.706, 1.467], [5.14, 9.532, 8.334], [5.075, 10.581, 12.214], [2.034, 14.006, 8.274], [10.059, 5.811, 1.725], [5.431, 1.779, 8.794], [0.099, 2.472, 0.255], [13.233, 0.577, 11.017], [10.096, 12.067, 9.253], [1.408, 10.529, 9.343], [1.279, 5.457, 14.539], [8.233, 0.825, 5.418], [1.432, 14.143, 2.982], [13.13, 5.639, 8.513], [9.215, 0.029, 9.209], [0.796, 3.402, 8.976], [5.679, 13.724, 3.531], [10.652, 3.118, 7.19], [12.717, 1.384, 4.579], [2.579, 3.262, 11.101], [2.266, 10.725, 12.503], [9.982, 11.269, 6.597], [9.989, 4.166, 4.044]]}}, "structure_relaxed_by_dft": {"cubic_cell_side_angstrom": 14.811, "positions_angstrom": {"As": [[10.454, 5.501, 12.385], [12.805, 0.228, 2.186], [10.552, 8.555, 14.123], [3.037, 9.907, 7.338], [12.601, 2.965, 10.16], [4.25, 3.72, 7.177], [12.888, 5.866, 0.565], [6.964, 1.321, 0.534], [0.317, 7.948, 9.48], [2.808, 8.154, 4.246], [7.669, 7.181, 13.984], [8.238, 1.379, 13.22], [8.37, 4.818, 13.565], [3.053, 2.295, 5.495], [6.451, 9.421, 6.049], [6.897, 4.751, 11.514], [6.347, 3.966, 5.794], [10.66, 1.0, 13.864], [13.785, 4.068, 2.079], [7.636, 13.05, 0.707], [7.48, 11.688, 6.295], [5.194, 13.366, 1.221], [1.287, 1.297, 7.003], [11.949, 4.161, 13.844], [12.866, 4.159, 6.761], [6.325, 7.161, 11.868], [7.891, 12.181, 3.876], [10.673, 0.69, 6.801], [13.085, 11.132, 2.092], [14.474, 14.809, 5.529], [6.803, 10.255, 2.715], [10.099, 10.462, 0.907], [7.525, 2.302, 7.21], [7.663, 10.596, 0.44], [0.701, 7.264, 3.18], [2.409, 7.6, 6.636], [1.276, 4.904, 2.592], [4.753, 1.862, 14.353]], "Te": [[4.239, 5.943, 4.109], [6.625, 6.881, 3.064], [4.708, 14.123, 7.202], [12.748, 8.85, 10.323], [13.402, 13.327, 14.367], [4.779, 4.126, 13.003], [10.439, 1.262, 1.656], [2.17, 7.463, 11.89], [2.123, 1.616, 1.872], [13.499, 11.223, 12.419], [7.326, 3.669, 1.708], [5.458, 7.097, 0.524], [13.2, 8.931, 13.949], [9.583, 9.899, 12.061], [10.086, 3.316, 10.939], [7.083, 5.937, 8.096], [0.763, 10.897, 3.01], [9.669, 9.341, 3.286], [5.437, 2.661, 3.534], [12.44, 9.079, 3.643], [7.551, 13.603, 12.938], [1.785, 12.36, 0.416], [4.385, 14.773, 12.59], [0.109, 10.848, 5.94], [1.355, 4.374, 5.21], [4.146, 11.922, 5.311], [3.53, 6.096, 9.928], [1.535, 8.313, 0.922], [1.731, 0.724, 12.134], [8.421, 7.876, 10.349], [10.632, 13.193, 13.492], [5.26, 11.705, 10.039], [8.317, 7.479, 6.144], [12.08, 12.987, 3.669], [12.346, 5.81, 4.762], [11.216, 8.307, 7.947], [13.892, 4.303, 12.039], [13.749, 13.979, 8.845], [14.598, 8.211, 6.668], [4.388, 10.93, 1.604], [5.382, 9.208, 8.554], [4.979, 10.69, 12.587], [1.908, 13.98, 8.351], [10.415, 6.031, 1.574], [5.361, 1.878, 8.764], [0.134, 2.492, 0.18], [13.275, 0.572, 11.14], [10.106, 12.353, 9.435], [1.674, 10.214, 9.562], [1.625, 5.861, 14.235], [8.431, 0.618, 5.372], [1.342, 14.32, 3.534], [12.506, 5.896, 8.786], [9.483, 0.257, 9.165], [0.754, 3.284, 8.679], [5.696, 13.811, 3.835], [10.38, 3.317, 7.083], [13.063, 1.858, 4.377], [2.657, 3.086, 10.775], [2.11, 10.926, 12.885], [10.084, 11.451, 6.824], [10.11, 4.386, 3.873]]}}, "run_times": ["melt and quench on a learned NEP in LAMMPS, and an anneal on PET-MAD-S 1.6, 6 runs (100 atoms): 661 to 694 s each on 4 vCPUs (Intel Xeon).", "r²SCAN+rVV10 relaxation in VASP, 6 runs (100 atoms): 1,361 to 3,893 s each on 16 vCPUs (AMD EPYC, Intel Xeon).", "r²SCAN response to a field in VASP, with no result, 3 runs: 74 to 11,698 s each on 16 vCPUs (AMD EPYC, Intel Xeon).", "r²SCAN+rVV10 elastic constants in VASP, 5 runs (100 atoms): 885 to 1,759 s each on 16 vCPUs (AMD EPYC, Intel Xeon).", "HSE06 levels in VASP, 4 runs (100 atoms): 166 to 218 s each on 16 vCPUs (AMD EPYC, Intel Xeon).", "r²SCAN optical spectrum in VASP, 4 runs (100 atoms): 454 to 770 s each on 16 vCPUs (AMD EPYC, Intel Xeon).", "r²SCAN response to a field in VASP (100 atoms): 4,626 s on 16 vCPUs (AMD EPYC).", "r²SCAN+rVV10 force constants in VASP (100 atoms): 753 s on 16 vCPUs (Intel Xeon).", "r²SCAN+rVV10 elastic constants in VASP, with no result: 1,554 s on 16 vCPUs (Intel Xeon)."]}